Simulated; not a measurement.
{"material": "amorphous BeO on InAs", "family": "amorphous insulators on silicon, germanium and other cubic channels", "design": {"channel": "InAs", "host": "Be", "guest": null, "share": 0.1, "nitrogen": 0}, "what": "one periodic stack of amorphous BeO and InAs(001), with two interfaces", "formula": "Be113In48As40O125", "method": "A stack is periodic, with two abrupt interfaces on InAs(001), and has no native oxide, interlayer, hydrogen or fixed charge. Both of the channel's faces end in In. The insulator has just enough extra anions to take the electrons of the faces' cut bonds. The insulator was melted and quenched between the faces by the learned potential PET-MAD, with every mass set to 25 u, under restraints that keep the channel whole, its back bonds free of anions, the anions apart and the film unpolarised. Then r²SCAN relaxed it for up to about eight steps at one k-point, with the channel's inner planes held, and lined up the two sides by the potentials at their atoms. The insulator's edges are medians over 6 cells of the glass alone, which PET-MAD quenched and r²SCAN relaxed. They are from PBE0 with 1/ε∞ of exact exchange, in one snapshot of PET-MAD's zero-point and 300 K vibrations. The channel's edges are HSE06's at r²SCAN's lattice, with the valence edge raised as spin–orbit coupling raises r²SCAN's. The code is our DFT code, but for the channel's lattice and spin–orbit shift and the glass's ε∞, which are VASP's.", "check_against_measurements": {"summary": "This method failed its check, against internal photoemission from one group on 12 channels and photoemission from seven groups on silicon. Between channels, a change in the insulator's conduction edge over the channel's valence edge was 0.68 eV off (root mean square), where 0.5 was allowed and predicting no change gives 0.70. A change of insulator was 0.69 eV off for electrons, against 0.64, and 0.87 for holes, against 0.92. Without silica, both were about twice as far off as predicting no change. Against internal photoemission, the conduction edges of insulators other than silica lay 0.5 eV too low on silicon, on average, and 0.5 eV too high on germanium. Barriers for holes were 0.7 eV too high on average, and Al₂O₃'s and HfO₂'s on silicon 0.9 to 2.3 eV too high. Nine of the alloy channels weren't compared, SiGe among them. The channel's gap, which the barrier for electrons subtracts, is unchecked, as are the density, the permittivity and the bonds.", "properties": {}}, "caveats": ["The potential feels no long-range field, and it sets where the ions near the interface end up, and so the interface's dipole. Melting eight pairs again in r²SCAN moved their mean barriers by up to 0.7 eV, and the standard errors leave that out.", "A stack has a gap if r²SCAN gives it over 0.3 eV at its one k-point. The others are averaged in, and the mean is unsound if they are the majority.", "By our own rule, a cell is partly crystallised if its cations' strongest Bragg peak is over half a perfect crystal's. Glassy ones have 0.15 to 0.4 of it, and some lie between.", "The hybrid's gaps of these glasses can miss those of real films by about 2 eV either way. Silica's is 9.9 eV against a measured 8.9 (Afanas'ev and Stesmans, 2000)."], "this_stack": {"electron_barrier_ev": 4.873, "hole_barrier_ev": 3.226, "r2scan_gap_at_one_k_point_ev": 1.186}, "mean_of_all_stacks": {"electron_barrier_ev": 4.703, "hole_barrier_ev": 3.396, "percent_with_a_gap": 100.0}, "partly_crystallised": false, "strongest_bragg_peak_of_the_cations": 0.144, "mean_atom_of_the_channel_faces": {"bonds_to_insulator_anions": 2.438, "bonds_to_insulator_cations": 0.625, "bonds_along_the_face": 0.0, "share_with_under_four_bonds": 0.0}, "largest_force_left_ev_angstrom": 0.098, "quench_ps": 15.3, "structure_from_learned_potential": {"lattice_angstrom": [[12.219, 0.0, 0.0], [0.0, 12.219, 0.0], [0.0, 0.0, 31.588]], "sites_fractional": [["In", 0.9795, 0.9885, 0.4798], ["In", 0.2601, 0.2559, 0.4853], ["In", 0.9872, 0.4906, 0.4832], ["In", 0.2218, 0.7476, 0.4925], ["In", 0.556, 0.0363, 0.4853], ["In", 0.7496, 0.2708, 0.4867], ["In", 0.4826, 0.4934, 0.4795], ["In", 0.7593, 0.7415, 0.4885], ["As", 0.1252, 0.3741, 0.436], ["As", 0.3845, 0.1207, 0.44], ["As", 0.117, 0.8685, 0.4342], ["As", 0.3684, 0.6432, 0.4401], ["As", 0.62, 0.3769, 0.4342], ["As", 0.871, 0.1357, 0.4357], ["As", 0.6396, 0.8778, 0.4376], ["As", 0.8701, 0.6218, 0.4332], ["In", 0.0019, 0.2514, 0.3868], ["In", 0.2496, 0.997, 0.3888], ["In", 0.9958, 0.7456, 0.3858], ["In", 0.2513, 0.5041, 0.389], ["In", 0.4955, 0.2474, 0.3867], ["In", 0.7544, 0.0041, 0.3864], ["In", 0.5036, 0.7567, 0.389], ["In", 0.7469, 0.4993, 0.3859], ["As", 0.125, 0.125, 0.3385], ["As", 0.375, 0.375, 0.3385], ["As", 0.125, 0.625, 0.3385], ["As", 0.375, 0.875, 0.3385], ["As", 0.625, 0.125, 0.3385], ["As", 0.875, 0.375, 0.3385], ["As", 0.625, 0.625, 0.3385], ["As", 0.875, 0.875, 0.3385], ["In", 0.0, 0.0, 0.2901], ["In", 0.25, 0.25, 0.2901], ["In", 0.0, 0.5, 0.2901], ["In", 0.25, 0.75, 0.2901], ["In", 0.5, 0.0, 0.2901], ["In", 0.75, 0.25, 0.2901], ["In", 0.5, 0.5, 0.2901], ["In", 0.75, 0.75, 0.2901], ["As", 0.125, 0.375, 0.2418], ["As", 0.375, 0.125, 0.2418], ["As", 0.125, 0.875, 0.2418], ["As", 0.375, 0.625, 0.2418], ["As", 0.625, 0.375, 0.2418], ["As", 0.875, 0.125, 0.2418], ["As", 0.625, 0.875, 0.2418], ["As", 0.875, 0.625, 0.2418], ["In", 0.0, 0.25, 0.1934], ["In", 0.25, 0.0, 0.1934], ["In", 0.0, 0.75, 0.1934], ["In", 0.25, 0.5, 0.1934], ["In", 0.5, 0.25, 0.1934], ["In", 0.75, 0.0, 0.1934], ["In", 0.5, 0.75, 0.1934], ["In", 0.75, 0.5, 0.1934], ["As", 0.125, 0.125, 0.1451], ["As", 0.375, 0.375, 0.1451], ["As", 0.125, 0.625, 0.1451], ["As", 0.375, 0.875, 0.1451], ["As", 0.625, 0.125, 0.1451], ["As", 0.875, 0.375, 0.1451], ["As", 0.625, 0.625, 0.1451], ["As", 0.875, 0.875, 0.1451], ["In", 0.0038, 0.9937, 0.0969], ["In", 0.2506, 0.2498, 0.1], ["In", 0.9986, 0.503, 0.0975], ["In", 0.2573, 0.741, 0.097], ["In", 0.4999, 0.0009, 0.0999], ["In", 0.755, 0.244, 0.0994], ["In", 0.4958, 0.5038, 0.0962], ["In", 0.7543, 0.7473, 0.0986], ["As", 0.1415, 0.3873, 0.0543], ["As", 0.3839, 0.1347, 0.0539], ["As", 0.1307, 0.867, 0.0496], ["As", 0.3657, 0.612, 0.0431], ["As", 0.6368, 0.3779, 0.0538], ["As", 0.8781, 0.1209, 0.0484], ["As", 0.6256, 0.8732, 0.0541], ["As", 0.8739, 0.6282, 0.0474], ["In", 0.0011, 0.2746, 0.0146], ["In", 0.2753, 0.9927, 0.0122], ["In", 0.0287, 0.7219, 0.0016], ["In", 0.2378, 0.4819, 0.985], ["In", 0.5261, 0.2481, 0.0072], ["In", 0.7264, 0.0113, 0.006], ["In", 0.489, 0.7594, 0.008], ["In", 0.7684, 0.4814, 0.0015], ["O", 0.2419, 0.0085, 0.6463], ["O", 0.8463, 0.2101, 0.8096], ["O", 0.3571, 0.3923, 0.4987], ["Be", 0.9615, 0.9051, 0.9237], ["O", 0.8087, 0.7143, 0.8699], ["O", 0.8175, 0.32, 0.9184], ["O", 0.432, 0.0856, 0.6108], ["Be", 0.9042, 0.3302, 0.7069], ["O", 0.5037, 0.9481, 0.5409], ["Be", 0.5383, 0.7141, 0.9141], ["O", 0.7885, 0.0057, 0.6389], ["Be", 0.0287, 0.0835, 0.5559], ["O", 0.7195, 0.3966, 0.8082], ["O", 0.3557, 0.1446, 0.6922], ["O", 0.9275, 0.3363, 0.7581], ["O", 0.3092, 0.5593, 0.875], ["Be", 0.3425, 0.336, 0.6075], ["O", 0.9225, 0.8888, 0.5992], ["O", 0.1461, 0.917, 0.8774], ["Be", 0.385, 0.8975, 0.5453], ["Be", 0.3431, 0.3315, 0.9375], ["Be", 0.1449, 0.7481, 0.6813], ["O", 0.3676, 0.2588, 0.8861], ["O", 0.0939, 0.5744, 0.9753], ["Be", 0.3565, 0.7484, 0.7428], ["Be", 0.8823, 0.4854, 0.6411], ["Be", 0.02, 0.4278, 0.7635], ["Be", 0.474, 0.1681, 0.7056], ["Be", 0.1035, 0.1012, 0.7739], ["O", 0.6261, 0.1284, 0.9794], ["O", 0.675, 0.7193, 0.7378], ["Be", 0.596, 0.7855, 0.7713], ["Be", 0.8376, 0.5519, 0.6987], ["O", 0.6294, 0.1735, 0.8169], ["Be", 0.6635, 0.6541, 0.5574], ["O", 0.2133, 0.4966, 0.6684], ["O", 0.0192, 0.7068, 0.5761], ["Be", 0.1379, 0.5115, 0.804], ["Be", 0.1099, 0.4634, 0.6475], ["O", 0.5675, 0.1084, 0.7388], ["Be", 0.6176, 0.8853, 0.5553], ["O", 0.2227, 0.6101, 0.8011], ["Be", 0.2972, 0.5789, 0.5777], ["O", 0.738, 0.5843, 0.5299], ["O", 0.3941, 0.886, 0.9842], ["Be", 0.0608, 0.1977, 0.8557], ["O", 0.4885, 0.4866, 0.554], ["Be", 0.491, 0.6797, 0.8115], ["Be", 0.8569, 0.1566, 0.8542], ["O", 0.6833, 0.1282, 0.5139], ["O", 0.4951, 0.3534, 0.827], ["Be", 0.0013, 0.503, 0.9503], ["O", 0.6435, 0.3143, 0.8851], ["Be", 0.5216, 0.3294, 0.6511], ["O", 0.0683, 0.2071, 0.8074], ["Be", 0.7203, 0.4036, 0.9099], ["O", 0.8893, 0.654, 0.7265], ["Be", 0.8424, 0.5958, 0.8863], ["Be", 0.7227, 0.0219, 0.6805], ["Be", 0.6061, 0.0722, 0.9366], ["O", 0.4217, 0.1209, 0.7987], ["O", 0.9449, 0.5895, 0.9177], ["O", 0.8532, 0.4024, 0.507], ["O", 0.5494, 0.4344, 0.7547], ["Be", 0.1733, 0.2862, 0.7893], ["O", 0.9208, 0.4151, 0.9818], ["O", 0.905, 0.0545, 0.5441], ["O", 0.4718, 0.7704, 0.6575], ["O", 0.0931, 0.1307, 0.5965], ["Be", 0.0277, 0.6901, 0.9147], ["O", 0.3214, 0.8194, 0.9055], ["O", 0.1399, 0.6582, 0.7216], ["Be", 0.036, 0.8266, 0.6048], ["O", 0.9629, 0.1448, 0.8764], ["Be", 0.7084, 0.9505, 0.6074], ["O", 0.068, 0.4827, 0.5505], ["Be", 0.7405, 0.9409, 0.8027], ["O", 0.1085, 0.5025, 0.8523], ["Be", 0.2606, 0.2027, 0.8651], ["Be", 0.5357, 0.1417, 0.7846], ["O", 0.6471, 0.7694, 0.5392], ["O", 0.5439, 0.1094, 0.8973], ["Be", 0.1411, 0.9799, 0.9208], ["O", 0.049, 0.663, 0.5028], ["Be", 0.8676, 0.9248, 0.5563], ["O", 0.6223, 0.9085, 0.7828], ["O", 0.9071, 0.4433, 0.6887], ["Be", 0.0984, 0.6173, 0.5472], ["Be", 0.996, 0.1241, 0.9232], ["O", 0.5389, 0.8268, 0.8894], ["O", 0.6665, 0.467, 0.9508], ["O", 0.798, 0.5763, 0.6503], ["O", 0.4032, 0.3796, 0.6468], ["O", 0.2529, 0.8034, 0.6528], ["Be", 0.0206, 0.928, 0.7009], ["Be", 0.3794, 0.8212, 0.8016], ["Be", 0.4496, 0.6692, 0.6843], ["O", 0.5886, 0.9093, 0.6108], ["Be", 0.6494, 0.2144, 0.7119], ["O", 0.8879, 0.3893, 0.6064], ["Be", 0.3723, 0.7613, 0.6259], ["Be", 0.9595, 0.2179, 0.7795], ["O", 0.9835, 0.12, 0.7445], ["O", 0.3879, 0.7304, 0.8373], ["Be", 0.6392, 0.9937, 0.746], ["O", 0.243, 0.9894, 0.948], ["O", 0.7226, 0.5236, 0.8821], ["Be", 0.0128, 0.6548, 0.7428], ["O", 0.5141, 0.5958, 0.9067], ["Be", 0.4921, 0.4517, 0.7968], ["Be", 0.3327, 0.1091, 0.6436], ["O", 0.136, 0.1863, 0.6819], ["Be", 0.1713, 0.4031, 0.5555], ["O", 0.0808, 0.3469, 0.6269], ["O", 0.8443, 0.8568, 0.8091], ["Be", 0.6961, 0.8052, 0.7004], ["O", 0.6893, 0.7595, 0.6559], ["O", 0.9279, 0.236, 0.6738], ["O", 0.2678, 0.0762, 0.8424], ["O", 0.1362, 0.6957, 0.8905], ["Be", 0.3872, 0.1662, 0.5759], ["Be", 0.7038, 0.2984, 0.5884], ["O", 0.9289, 0.9169, 0.7347], ["O", 0.7908, 0.6092, 0.8017], ["O", 0.0292, 0.4028, 0.9164], ["Be", 0.1171, 0.0205, 0.6241], ["O", 0.5936, 0.7547, 0.9561], ["Be", 0.4675, 0.2075, 0.9099], ["O", 0.1054, 0.0458, 0.5194], ["Be", 0.3375, 0.6058, 0.8291], ["Be", 0.767, 0.0914, 0.5512], ["Be", 0.1738, 0.9863, 0.8377], ["Be", 0.2276, 0.9114, 0.6775], ["Be", 0.7693, 0.143, 0.6367], ["O", 0.4289, 0.2923, 0.5695], ["O", 0.6127, 0.7361, 0.8207], ["Be", 0.6156, 0.3144, 0.8364], ["O", 0.0046, 0.2272, 0.9517], ["O", 0.8994, 0.8368, 0.518], ["O", 0.7216, 0.2741, 0.7486], ["O", 0.1397, 0.892, 0.7118], ["Be", 0.8077, 0.3204, 0.7834], ["Be", 0.9306, 0.3346, 0.9377], ["Be", 0.4704, 0.4891, 0.7235], ["O", 0.2185, 0.3269, 0.9549], ["O", 0.7563, 0.1232, 0.8835], ["O", 0.2149, 0.1653, 0.7583], ["O", 0.1348, 0.3992, 0.7758], ["Be", 0.7569, 0.9841, 0.8923], ["Be", 0.2548, 0.5712, 0.709], ["Be", 0.1758, 0.7009, 0.7715], ["Be", 0.9127, 0.5663, 0.8078], ["O", 0.1247, 0.982, 0.7925], ["O", 0.7298, 0.5216, 0.7306], ["Be", 0.7573, 0.4599, 0.5305], ["Be", 0.2264, 0.0128, 0.5266], ["O", 0.0083, 0.5509, 0.7777], ["Be", 0.5538, 0.3731, 0.5706], ["Be", 0.2015, 0.8034, 0.8882], ["O", 0.2858, 0.9015, 0.5168], ["O", 0.4492, 0.5624, 0.808], ["O", 0.0438, 0.7573, 0.6512], ["Be", 0.6228, 0.5393, 0.9145], ["Be", 0.4724, 0.9696, 0.5979], ["O", 0.7703, 0.0451, 0.7699], ["O", 0.4398, 0.252, 0.9542], ["O", 0.6776, 0.9652, 0.8512], ["O", 0.3731, 0.4607, 0.9454], ["Be", 0.1869, 0.5881, 0.8704], ["Be", 0.9796, 0.7421, 0.5309], ["Be", 0.7364, 0.2412, 0.8999], ["Be", 0.3019, 0.1611, 0.7957], ["O", 0.5438, 0.2644, 0.6916], ["O", 0.6769, 0.93, 0.7058], ["Be", 0.9403, 0.8394, 0.7745], ["O", 0.3868, 0.639, 0.603], ["Be", 0.9564, 0.3126, 0.6359], ["Be", 0.5794, 0.8044, 0.6393], ["Be", 0.6352, 0.6014, 0.7183], ["O", 0.9968, 0.7919, 0.9427], ["O", 0.1299, 0.9115, 0.5959], ["Be", 0.6721, 0.4148, 0.7561], ["Be", 0.702, 0.6437, 0.6357], ["O", 0.0054, 0.0139, 0.6632], ["O", 0.8973, 0.4991, 0.8485], ["Be", 0.2005, 0.1861, 0.5703], ["O", 0.676, 0.3622, 0.5449], ["Be", 0.9992, 0.4445, 0.591], ["Be", 0.8889, 0.0295, 0.7492], ["Be", 0.3227, 0.4338, 0.6771], ["O", 0.2805, 0.4448, 0.5777], ["O", 0.2685, 0.2251, 0.615], ["O", 0.3703, 0.8749, 0.5937], ["Be", 0.0057, 0.4773, 0.876], ["O", 0.3475, 0.4702, 0.7219], ["O", 0.6056, 0.3426, 0.6152], ["Be", 0.0145, 0.1463, 0.6904], ["O", 0.6798, 0.9632, 0.9368], ["O", 0.15, 0.2228, 0.8872], ["Be", 0.1209, 0.3025, 0.9249], ["O", 0.7185, 0.145, 0.6808], ["Be", 0.5795, 0.8773, 0.8377], ["O", 0.2786, 0.2753, 0.8191], ["O", 0.0512, 0.7722, 0.7758], ["O", 0.4656, 0.7673, 0.7671], ["O", 0.1683, 0.2848, 0.5407], ["Be", 0.7354, 0.166, 0.7844], ["Be", 0.7323, 0.696, 0.8306], ["O", 0.8646, 0.9163, 0.8928], ["O", 0.34, 0.6707, 0.7078], ["Be", 0.7819, 0.6359, 0.7527], ["O", 0.2933, 0.1133, 0.5456], ["Be", 0.9102, 0.9688, 0.6343], ["O", 0.0153, 0.5376, 0.6282], ["Be", 0.3965, 0.5386, 0.9079], ["Be", 0.385, 0.0323, 0.8295], ["Be", 0.3819, 0.4029, 0.5464], ["O", 0.6126, 0.6239, 0.6005], ["Be", 0.3868, 0.3111, 0.8417], ["Be", 0.3281, 0.8961, 0.9425], ["O", 0.2661, 0.8096, 0.7716], ["Be", 0.767, 0.4921, 0.8354], ["Be", 0.1459, 0.8759, 0.7635], ["Be", 0.0137, 0.6616, 0.6228], ["O", 0.4328, 0.9178, 0.8327], ["Be", 0.6096, 0.8591, 0.929], ["O", 0.7578, 0.1821, 0.5916], ["Be", 0.4958, 0.5826, 0.5899], ["Be", 0.2481, 0.8948, 0.6131], ["Be", 0.2389, 0.1674, 0.7096], ["O", 0.0253, 0.0087, 0.938], ["Be", 0.6356, 0.0958, 0.859], ["O", 0.5305, 0.5787, 0.6958], ["O", 0.7339, 0.9577, 0.5605], ["Be", 0.4116, 0.8228, 0.8708], ["Be", 0.1458, 0.2318, 0.6351], ["O", 0.2238, 0.6443, 0.5474], ["Be", 0.8511, 0.8287, 0.8578]]}, "structure_after_r2scan": {"lattice_angstrom": [[12.219, 0.0, 0.0], [0.0, 12.219, 0.0], [0.0, 0.0, 31.588]], "sites_fractional": [["In", 0.976, 0.9787, 0.4769], ["In", 0.2592, 0.2478, 0.4836], ["In", 0.9854, 0.4826, 0.4806], ["In", 0.2204, 0.7391, 0.4906], ["In", 0.5527, 0.0281, 0.4836], ["In", 0.7479, 0.261, 0.4844], ["In", 0.4839, 0.4874, 0.4788], ["In", 0.7554, 0.7333, 0.4862], ["As", 0.126, 0.3695, 0.4345], ["As", 0.3837, 0.1148, 0.4387], ["As", 0.1169, 0.8617, 0.4325], ["As", 0.3703, 0.6387, 0.4396], ["As", 0.6186, 0.3714, 0.433], ["As", 0.8719, 0.131, 0.4341], ["As", 0.639, 0.8728, 0.436], ["As", 0.8683, 0.616, 0.4317], ["In", 0.0007, 0.2497, 0.3862], ["In", 0.2472, 0.994, 0.389], ["In", 0.9925, 0.7422, 0.3854], ["In", 0.251, 0.5026, 0.3893], ["In", 0.4928, 0.2444, 0.3865], ["In", 0.7527, 0.0019, 0.3862], ["In", 0.502, 0.7548, 0.3887], ["In", 0.7435, 0.4953, 0.3855], ["As", 0.125, 0.125, 0.3385], ["As", 0.375, 0.375, 0.3385], ["As", 0.125, 0.625, 0.3385], ["As", 0.375, 0.875, 0.3385], ["As", 0.625, 0.125, 0.3385], ["As", 0.875, 0.375, 0.3385], ["As", 0.625, 0.625, 0.3385], ["As", 0.875, 0.875, 0.3385], ["In", 0.0, 0.0, 0.2901], ["In", 0.25, 0.25, 0.2901], ["In", 0.0, 0.5, 0.2901], ["In", 0.25, 0.75, 0.2901], ["In", 0.5, 0.0, 0.2901], ["In", 0.75, 0.25, 0.2901], ["In", 0.5, 0.5, 0.2901], ["In", 0.75, 0.75, 0.2901], ["As", 0.125, 0.375, 0.2418], ["As", 0.375, 0.125, 0.2418], ["As", 0.125, 0.875, 0.2418], ["As", 0.375, 0.625, 0.2418], ["As", 0.625, 0.375, 0.2418], ["As", 0.875, 0.125, 0.2418], ["As", 0.625, 0.875, 0.2418], ["As", 0.875, 0.625, 0.2418], ["In", 0.0, 0.25, 0.1934], ["In", 0.25, 0.0, 0.1934], ["In", 0.0, 0.75, 0.1934], ["In", 0.25, 0.5, 0.1934], ["In", 0.5, 0.25, 0.1934], ["In", 0.75, 0.0, 0.1934], ["In", 0.5, 0.75, 0.1934], ["In", 0.75, 0.5, 0.1934], ["As", 0.125, 0.125, 0.1451], ["As", 0.375, 0.375, 0.1451], ["As", 0.125, 0.625, 0.1451], ["As", 0.375, 0.875, 0.1451], ["As", 0.625, 0.125, 0.1451], ["As", 0.875, 0.375, 0.1451], ["As", 0.625, 0.625, 0.1451], ["As", 0.875, 0.875, 0.1451], ["In", 0.0023, 0.9953, 0.0959], ["In", 0.2487, 0.2519, 0.0987], ["In", 0.9975, 0.5041, 0.0965], ["In", 0.2565, 0.7416, 0.0955], ["In", 0.4985, 0.0017, 0.0989], ["In", 0.7531, 0.2453, 0.0979], ["In", 0.495, 0.5044, 0.095], ["In", 0.7533, 0.7483, 0.0977], ["As", 0.1415, 0.3915, 0.0517], ["As", 0.3794, 0.1321, 0.0516], ["As", 0.1278, 0.8662, 0.0474], ["As", 0.364, 0.6109, 0.0405], ["As", 0.6334, 0.3772, 0.051], ["As", 0.8754, 0.1212, 0.0457], ["As", 0.6233, 0.873, 0.0517], ["As", 0.8711, 0.6281, 0.0453], ["In", 0.0001, 0.2763, 0.0126], ["In", 0.2735, 0.9883, 0.0085], ["In", 0.0244, 0.7225, 0.9985], ["In", 0.232, 0.486, 0.9803], ["In", 0.5195, 0.2468, 0.005], ["In", 0.7212, 0.0126, 0.003], ["In", 0.4882, 0.759, 0.0047], ["In", 0.7659, 0.4805, 0.9987], ["O", 0.2383, 0.9989, 0.642], ["O", 0.8415, 0.2042, 0.8066], ["O", 0.3572, 0.3845, 0.4952], ["Be", 0.9553, 0.9062, 0.9213], ["O", 0.79, 0.7191, 0.8683], ["O", 0.8112, 0.3178, 0.9198], ["O", 0.4289, 0.0753, 0.6078], ["Be", 0.9005, 0.3219, 0.7034], ["O", 0.5009, 0.9371, 0.5379], ["Be", 0.5342, 0.711, 0.9082], ["O", 0.7847, 0.9927, 0.6372], ["Be", 0.0255, 0.0732, 0.5521], ["O", 0.713, 0.391, 0.8049], ["O", 0.3525, 0.1313, 0.6896], ["O", 0.9229, 0.3297, 0.7542], ["O", 0.302, 0.5592, 0.8702], ["Be", 0.3403, 0.3245, 0.6042], ["O", 0.9193, 0.8787, 0.5963], ["O", 0.1393, 0.9129, 0.8748], ["Be", 0.3819, 0.8881, 0.5425], ["Be", 0.3374, 0.3337, 0.9345], ["Be", 0.145, 0.7297, 0.6745], ["O", 0.3601, 0.2594, 0.8838], ["O", 0.0882, 0.5784, 0.9685], ["Be", 0.3535, 0.7472, 0.738], ["Be", 0.8785, 0.4745, 0.6381], ["Be", 0.0164, 0.4205, 0.7586], ["Be", 0.471, 0.1547, 0.7038], ["Be", 0.0994, 0.0967, 0.7716], ["O", 0.6212, 0.13, 0.9759], ["O", 0.6753, 0.711, 0.7355], ["Be", 0.5912, 0.7708, 0.7699], ["Be", 0.8356, 0.5442, 0.6957], ["O", 0.625, 0.1722, 0.814], ["Be", 0.6604, 0.6436, 0.5548], ["O", 0.2127, 0.4908, 0.6635], ["O", 0.013, 0.6959, 0.5717], ["Be", 0.134, 0.5071, 0.7977], ["Be", 0.1073, 0.4554, 0.6446], ["O", 0.5601, 0.0954, 0.7377], ["Be", 0.6137, 0.8747, 0.553], ["O", 0.217, 0.6067, 0.7955], ["Be", 0.2932, 0.5686, 0.5756], ["O", 0.7324, 0.5734, 0.5262], ["O", 0.3912, 0.8819, 0.9794], ["Be", 0.0545, 0.1969, 0.8526], ["O", 0.4874, 0.4761, 0.5517], ["Be", 0.4913, 0.6578, 0.8141], ["Be", 0.8508, 0.1565, 0.8522], ["O", 0.6833, 0.1168, 0.5105], ["O", 0.4904, 0.349, 0.8246], ["Be", 0.9927, 0.506, 0.9452], ["O", 0.6429, 0.3178, 0.8823], ["Be", 0.5181, 0.3172, 0.6485], ["O", 0.0634, 0.2047, 0.8043], ["Be", 0.7193, 0.4037, 0.9088], ["O", 0.8869, 0.6466, 0.722], ["Be", 0.822, 0.6129, 0.8914], ["Be", 0.7178, 0.0106, 0.6788], ["Be", 0.5967, 0.0717, 0.9341], ["O", 0.4164, 0.1202, 0.7973], ["O", 0.9283, 0.5958, 0.9163], ["O", 0.8503, 0.3944, 0.5028], ["O", 0.545, 0.4254, 0.7513], ["Be", 0.1688, 0.283, 0.7859], ["O", 0.9194, 0.417, 0.9791], ["O", 0.902, 0.0433, 0.5402], ["O", 0.4693, 0.7623, 0.6544], ["O", 0.0889, 0.1192, 0.592], ["Be", 0.0216, 0.6885, 0.9122], ["O", 0.3169, 0.8148, 0.9005], ["O", 0.1365, 0.6523, 0.7164], ["Be", 0.0337, 0.8174, 0.6014], ["O", 0.9573, 0.1452, 0.874], ["Be", 0.7066, 0.9375, 0.6051], ["O", 0.0651, 0.4738, 0.547], ["Be", 0.7392, 0.9371, 0.8011], ["O", 0.1063, 0.4943, 0.8464], ["Be", 0.2534, 0.2037, 0.8627], ["Be", 0.5305, 0.1382, 0.7826], ["O", 0.6426, 0.7588, 0.5364], ["O", 0.5368, 0.1116, 0.8945], ["Be", 0.1355, 0.976, 0.9182], ["O", 0.0493, 0.6549, 0.4988], ["Be", 0.865, 0.9144, 0.5533], ["O", 0.6206, 0.8955, 0.7835], ["O", 0.9049, 0.4352, 0.6854], ["Be", 0.0956, 0.6084, 0.5439], ["Be", 0.9927, 0.1257, 0.9207], ["O", 0.5374, 0.8234, 0.8829], ["O", 0.6628, 0.4712, 0.9474], ["O", 0.795, 0.566, 0.6466], ["O", 0.401, 0.3697, 0.643], ["O", 0.2485, 0.7959, 0.6507], ["Be", 0.0195, 0.9294, 0.6998], ["Be", 0.3814, 0.8164, 0.7959], ["Be", 0.4496, 0.664, 0.6832], ["O", 0.5854, 0.8995, 0.6079], ["Be", 0.6482, 0.2075, 0.7087], ["O", 0.8872, 0.38, 0.6026], ["Be", 0.3699, 0.7516, 0.6233], ["Be", 0.9546, 0.2132, 0.7766], ["O", 0.9787, 0.1147, 0.7416], ["O", 0.389, 0.7256, 0.8318], ["Be", 0.6317, 0.9818, 0.7449], ["O", 0.2392, 0.9842, 0.9443], ["O", 0.7277, 0.522, 0.8791], ["Be", 0.0095, 0.6496, 0.7387], ["O", 0.511, 0.5926, 0.8983], ["Be", 0.4848, 0.4426, 0.7928], ["Be", 0.3301, 0.0973, 0.641], ["O", 0.1341, 0.1774, 0.6796], ["Be", 0.168, 0.3933, 0.553], ["O", 0.0807, 0.3378, 0.6246], ["O", 0.8455, 0.8591, 0.8076], ["Be", 0.694, 0.7955, 0.6985], ["O", 0.688, 0.7518, 0.6532], ["O", 0.9248, 0.2281, 0.67], ["O", 0.2609, 0.0748, 0.8404], ["O", 0.127, 0.6913, 0.8852], ["Be", 0.383, 0.1552, 0.5731], ["Be", 0.6994, 0.2841, 0.5858], ["O", 0.9246, 0.913, 0.732], ["O", 0.8017, 0.6025, 0.8005], ["O", 0.0214, 0.4039, 0.9123], ["Be", 0.1133, 0.0113, 0.6202], ["O", 0.5862, 0.7506, 0.9505], ["Be", 0.4584, 0.207, 0.9079], ["O", 0.1026, 0.0382, 0.515], ["Be", 0.328, 0.602, 0.8232], ["Be", 0.7649, 0.0795, 0.5487], ["Be", 0.1673, 0.9837, 0.8357], ["Be", 0.2229, 0.9058, 0.6755], ["Be", 0.7668, 0.1305, 0.6345], ["O", 0.4249, 0.2811, 0.5657], ["O", 0.609, 0.7008, 0.8138], ["Be", 0.6122, 0.3134, 0.8337], ["O", 0.0033, 0.2293, 0.9492], ["O", 0.8967, 0.8274, 0.5142], ["O", 0.7183, 0.2663, 0.7453], ["O", 0.1387, 0.903, 0.7109], ["Be", 0.8037, 0.315, 0.7807], ["Be", 0.9264, 0.3353, 0.9364], ["Be", 0.4673, 0.4834, 0.7207], ["O", 0.2128, 0.3309, 0.9512], ["O", 0.7508, 0.1257, 0.8821], ["O", 0.2114, 0.1593, 0.7559], ["O", 0.1328, 0.3932, 0.7692], ["Be", 0.7495, 0.9862, 0.8907], ["Be", 0.2547, 0.5629, 0.7057], ["Be", 0.1716, 0.6991, 0.7666], ["Be", 0.9166, 0.5477, 0.8051], ["O", 0.1181, 0.9786, 0.7909], ["O", 0.7288, 0.514, 0.7292], ["Be", 0.755, 0.4497, 0.5279], ["Be", 0.2227, 0.0037, 0.5237], ["O", 0.0081, 0.5443, 0.7727], ["Be", 0.5526, 0.3634, 0.5681], ["Be", 0.1945, 0.7986, 0.8845], ["O", 0.2842, 0.8934, 0.5132], ["O", 0.4361, 0.5517, 0.8022], ["O", 0.0432, 0.7463, 0.6461], ["Be", 0.6178, 0.536, 0.9096], ["Be", 0.4687, 0.9589, 0.5959], ["O", 0.7641, 0.0388, 0.7672], ["O", 0.4331, 0.2542, 0.9518], ["O", 0.6714, 0.9712, 0.8487], ["O", 0.368, 0.4633, 0.9406], ["Be", 0.1791, 0.5832, 0.8661], ["Be", 0.9769, 0.7327, 0.5267], ["Be", 0.7303, 0.2416, 0.8997], ["Be", 0.2966, 0.1592, 0.7937], ["O", 0.5398, 0.2511, 0.6887], ["O", 0.6694, 0.9196, 0.7041], ["Be", 0.9401, 0.838, 0.7727], ["O", 0.3838, 0.6292, 0.6002], ["Be", 0.9559, 0.3022, 0.6318], ["Be", 0.5774, 0.7975, 0.6377], ["Be", 0.6339, 0.5939, 0.7178], ["O", 0.9957, 0.7937, 0.9393], ["O", 0.1276, 0.9011, 0.5916], ["Be", 0.6681, 0.4098, 0.7543], ["Be", 0.6988, 0.6349, 0.6334], ["O", 0.0024, 0.0057, 0.6594], ["O", 0.901, 0.4575, 0.8387], ["Be", 0.1951, 0.1763, 0.5679], ["O", 0.6747, 0.3504, 0.5423], ["Be", 0.9949, 0.4394, 0.5872], ["Be", 0.8836, 0.0243, 0.7473], ["Be", 0.3208, 0.426, 0.6732], ["O", 0.2783, 0.4349, 0.5739], ["O", 0.265, 0.2155, 0.6121], ["O", 0.3667, 0.8646, 0.5908], ["Be", 0.005, 0.4516, 0.8666], ["O", 0.3452, 0.4618, 0.7179], ["O", 0.6021, 0.3297, 0.6123], ["Be", 0.0112, 0.1402, 0.6877], ["O", 0.6689, 0.9626, 0.9335], ["O", 0.1428, 0.225, 0.884], ["Be", 0.1142, 0.3025, 0.9226], ["O", 0.715, 0.134, 0.6784], ["Be", 0.5676, 0.8973, 0.8335], ["O", 0.273, 0.2739, 0.8162], ["O", 0.0489, 0.768, 0.7713], ["O", 0.4626, 0.7743, 0.7593], ["O", 0.1646, 0.2756, 0.5377], ["Be", 0.7306, 0.1603, 0.7817], ["Be", 0.726, 0.6784, 0.828], ["O", 0.8566, 0.9174, 0.8911], ["O", 0.338, 0.6631, 0.7047], ["Be", 0.7847, 0.6283, 0.7512], ["O", 0.2895, 0.1041, 0.5427], ["Be", 0.9067, 0.9563, 0.6324], ["O", 0.0133, 0.5286, 0.6243], ["Be", 0.3908, 0.5379, 0.9023], ["Be", 0.3775, 0.0318, 0.8277], ["Be", 0.3797, 0.3927, 0.5434], ["O", 0.6105, 0.6133, 0.5979], ["Be", 0.3809, 0.31, 0.8393], ["Be", 0.3237, 0.8909, 0.9381], ["O", 0.2631, 0.8063, 0.7673], ["Be", 0.7734, 0.4765, 0.8339], ["Be", 0.1449, 0.8754, 0.7608], ["Be", 0.0081, 0.6519, 0.6185], ["O", 0.4288, 0.9181, 0.8288], ["Be", 0.6035, 0.8562, 0.9241], ["O", 0.7551, 0.1691, 0.5891], ["Be", 0.4932, 0.5724, 0.5882], ["Be", 0.2445, 0.8861, 0.6106], ["Be", 0.2366, 0.1567, 0.7076], ["O", 0.021, 0.0097, 0.9348], ["Be", 0.6313, 0.1, 0.857], ["O", 0.5302, 0.573, 0.694], ["O", 0.7313, 0.9463, 0.5579], ["Be", 0.4078, 0.8178, 0.8657], ["Be", 0.1478, 0.2278, 0.6346], ["O", 0.2206, 0.6346, 0.5452], ["Be", 0.841, 0.83, 0.8559]]}, "definitions": "The barrier for holes is the channel's valence edge less the insulator's, and that for electrons is the insulator's conduction edge less the channel's. By our own rule, the glass's valence edge passes over one filled level for every 20 anions, which in oxides usually puts it 0.2 to 0.7 eV under the highest, and with nitrogen can put it further. Its conduction edge passes over up to as many empty levels that are spread over fewer than ten atoms.", "run_times": ["r²SCAN and HSE06 on the channel's crystal in our DFT code (8 atoms): 52 s on 16 vCPUs (AMD EPYC).", "melt, quench and vibrations of the glass with PET-MAD, 6 runs (152 atoms): 3,662 to 5,825 s each on 4 vCPUs (AMD EPYC).", "r²SCAN relaxation of the glass in our DFT code, 6 runs (152 atoms): 61 to 230 s each on 16 vCPUs (AMD EPYC, Intel Xeon).", "levels of the glass in our DFT code, once with HSE06 and twice with dielectric-dependent PBE0, 6 runs (152 atoms): 126 to 235 s each on 16 vCPUs (AMD EPYC, Intel Xeon).", "melt and quench of the insulator on the channel with PET-MAD, 10 runs (326 atoms): 836 to 2,962 s each on 16 vCPUs (AMD EPYC, Intel Xeon).", "r²SCAN relaxation of the stack in our DFT code, 10 runs (326 atoms): 229 to 848 s each on 16 vCPUs (AMD EPYC, Intel Xeon)."]}